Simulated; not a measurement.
{"formula": "YTa3O9", "space_group": "P2_1/m", "property": "point defect", "of": {"defect": "Y vacancy"}, "method": {"name": "HSE06 supercell at one k-point, with the atoms held where r²SCAN left them after a search in PBEsol, and corrected for its size", "program": "VASP 6.6.1, with our DFT code for the band gap and the permittivities, and pydefect 0.10.1 for the correction"}, "notes": ["Charges from +1 to −3 were calculated, in a supercell of 104 atoms whose images lie 11.1 Å apart. There, at one mean-value k-point, away from Γ, VASP relaxed 41 defect structures with PBEsol, and then, with r²SCAN, the best at each charge that the defect held. A relaxation stops, often at its first step in the second functional, once it is predicted to gain under 4 meV more in the first or 8 meV in the second, and that gain is counted. One that runs out of steps may have up to 50 meV left. The size correction (after Kumagai and Oba) uses a static permittivity taken as 27 to over 200 by axis. In our DFT code's perturbation theory with r²SCAN a polar vibration is imaginary, at 38i cm⁻¹, so the crystal has no static permittivity of its own, and that vibration is taken as real and very soft.", "At a charge of −1 or above, the vacancy's holes can bond the anions around it in many ways. So further starting structures brought those anions together, or moved one towards the empty site. The most promising new structures, if any, were also relaxed in r²SCAN, and count where it finds them clearly lower. A still lower one isn't ruled out.", "Each charge's spin was chosen at a k-point that splits degenerate levels, and in PBEsol unless another came close there, so a higher one may be the true one. Only the nearest neighbours are listed, so longer bonds may be left out.", "In such a compound of Ta, HSE06's gap may be too wide as well as too narrow, and the levels' depths err with it.", "The remaining notes are on the crystal's structure and ground state.", "In a wide-gap oxide of Ti, V, Nb, Ta, Mo or W, the gap in r²SCAN is typically 0 to 15% below the measured edge of absorption, by our tests."], "caution": "Some of these results are doubtful; see the notes after them.", "structure": {"cell": {"a": 5.261, "b": 7.449, "c": 8.221, "beta": 92.45}, "sites": [["Y", "2e", 0.034, 0.25, 0.4351], ["Ta", "2a", 0, 0, 0], ["Ta", "4f", 0.4724, 0.0076, 0.6978], ["O", "2e", 0.0994, 0.25, 0.979], ["O", "2e", 0.3357, 0.25, 0.6546], ["O", "2e", 0.4232, 0.25, 0.3126], ["O", "4f", 0.148, 0.5641, 0.7844], ["O", "4f", 0.2589, 0.5428, 0.467], ["O", "4f", 0.3254, 0.556, 0.1196]], "relaxed_in": "r²SCAN", "starting_structure": "a calculated one from the Materials Project"}, "values": {"host_band_gap_eV": 4.89, "stable_charges": [1, -3], "transition_levels": [{"charges": "+1/-3", "above_valence_band_eV": 1.15, "below_conduction_band_eV": 3.74}]}, "ground_state": {"method": "r²SCAN", "program": "our DFT code", "energy_above_hull_meV_per_atom": 1, "magnetic_order": "none"}, "notes_on_the_results": {"notes": ["By its imaginary polar vibration the perfect crystal would distort at 0 K, and these numbers are for the undistorted form.", "VASP then ran HSE06 on five of the defect's structures and on the perfect cell, with the atoms held. Those are the states that were stable in r²SCAN or might become so, and the hybrid hasn't tested any other charge. The valence-band top is the perfect cell's highest level, moved by r²SCAN's step from its k-point to the true top, and the gap of 4.9 eV is HSE06's by our DFT code. These values leave out spin–orbit coupling, which narrows the ground state's gap by 0.05 eV.", "As the Fermi level rises through the gap, the defect's charge goes from +1 to −3. (+1/−3) lies 1.15 eV above the valence-band top and 3.74 eV below the conduction-band bottom. It takes more than one electron at once (negative U), and there the charge 0 lies 0.41 eV higher, −1 lies 0.18 eV higher and −2 lies 0.45 eV higher.", "Counting from the valence-band top, the study from r²SCAN's energies, in the same gap, has (+1/−3) at 1.09 eV.", "At a charge of −3, its 8 nearest O (at first 2.32 to 2.49 Å away) move about 0.15 Å outwards. At a charge of +1, with two unpaired electrons and 95% of the atoms' spin on two O, one O atom nearby moves 1.2 Å towards the site, and then has 1 O at 1.23 Å, while one other O atom moves 1.0 Å towards the site.", "At a charge of +1, HSE06 leaves a force of 2.0 eV/Å, net of any in the perfect cell, on an atom, so that state might gain up to some tenths of an eV by relaxing.", "The remaining notes are on the crystal's structure and ground state.", "Learned potentials relaxed some other structures of this formula and put them higher, and DFT didn't calculate them, so one may still be lower."], "on_the_method": {"known_error": "This sort of defect wasn't checked systematically, but donors' levels deeper than 0.1 eV were 0.3 eV from measured ones on average, and anion vacancies' 0.5 eV."}}, "run_times": {"this_property": ["Our DFT code, r²SCAN single point (26 atoms, 36 k-points): 12 s on 4 vCPUs (Intel Xeon 6975P-C).", "Our DFT code, HSE06 single point with band energies (26 atoms, 16 k-points, bands at 5 k-points): 2.1 min on 16 vCPUs (AMD EPYC).", "Our DFT code, r²SCAN single point with band energies (26 atoms, 72 k-points, bands at 4 k-points): 10 s on 16 vCPUs (AMD EPYC).", "Our DFT code, r²SCAN DFPT Γ-point phonons, permittivity and Born charges with their ground state (26 atoms, 36 k-points, further k-points of its own for the field's response): 71 s on 16 vCPUs (AMD EPYC).", "Our DFT code, r²SCAN DFPT Γ-point phonons with their ground state (26 atoms, 112 k-points): 2.3 min on 16 vCPUs (AMD EPYC).", "pydefect, finite-size charge corrections, 56 runs: 2 to 11 s each on 4 vCPUs, summing to 3.6 min.", "Its runs, timed or not, include those on the perfect crystal, and the semilocal search for the defect's structures."]}}